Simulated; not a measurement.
{"formula": "C4H4N4O", "space_group": "P2_1/c", "property": "effective masses", "method": {"name": "r²SCAN+rVV10 without spin–orbit coupling or phonons, as the bare bands' conductivity masses, averaged over each edge's carriers at 300 K", "program": "The DFT code and BoltzTraP2 26.3.1"}, "notes": ["A carrier's mass is the harmonic mean over directions.", "The distance to the next band is the least at one k-point, among the states within 0.1 eV of the edge.", "Values are capped at 50 mₑ. A heavier mass is only rough, and the interpolation's noise can make it far too light.", "Coordinates of k are in the reciprocal axes of the conventional cell.", "The remaining notes are on the crystal's structure and ground state.", "In a crystal of molecules, the gap in r²SCAN+rVV10 was typically 35 to 45% narrower than by G₀W₀ in our tests."], "caution": "Some of these results are doubtful; see the notes after them.", "values": {"electron_mass_mₑ": 10, "electron_masses_by_direction_mₑ": {"along b": 5.5, "at 4° from a": 12, "at 4° from the normal to the ab plane": 42}, "electron_density_of_states_mass_mₑ": 11, "effective_density_of_conduction_states_at_300_K_per_cm3": 9.5e+20, "conduction_bottom_at": "zone-boundary point k = (0.5, 0, 0)", "distance_to_the_next_conduction_band_eV": 0.0, "hole_mass_mₑ": 15, "hole_masses_by_direction_mₑ": {"along b": 8.1, "at 3° from a": 16, "at 3° from the normal to the ab plane": "over 50"}, "hole_density_of_states_mass_mₑ": 15, "effective_density_of_valence_states_at_300_K_per_cm3": 1.5e+21, "valence_top_at": "Γ", "distance_to_the_next_valence_band_eV": 0.0}, "structure": {"cell": {"a": 6.265, "b": 8.694, "c": 10.675, "beta": 106.89}, "sites": [["C", "4e", 0.1175, 0.2111, 0.4065], ["C", "4e", 0.1294, 0.2054, 0.0268], ["C", "4e", 0.2868, 0.7216, 0.7133], ["C", "4e", 0.3336, 0.6935, 0.853], ["H", "4e", 0.1904, 0.2171, 0.8451], ["H", "4e", 0.2161, 0.1057, 0.4299], ["H", "4e", 0.2401, 0.6132, 0.6608], ["H", "4e", 0.4378, 0.7344, 0.1948], ["O", "4e", 0.3301, 0.0128, 0.7594], ["N", "4e", 0.1085, 0.667, 0.1642], ["N", "4e", 0.1416, 0.1364, 0.1208], ["N", "4e", 0.1427, 0.519, 0.1891], ["N", "4e", 0.3731, 0.6678, 0.9634]], "relaxed_in": "r²SCAN+rVV10", "starting_structure": "a measured one from the Crystallography Open Database"}, "ground_state": {"method": "r²SCAN+rVV10", "program": "dft", "energy_above_hull_meV_per_atom": 506, "magnetic_order": "none"}, "notes_on_the_results": {"notes": ["Holes, whose edge lies at Γ: 8.11 mₑ along b, 15.9 at 3° from a and 140 at 3° from the normal to the ab plane, with a harmonic mean of 15.5. Their density-of-states mass, with all bands and valleys, is 15.0 mₑ. At the edge's own wavevector, the next band lies 0.01 eV lower. Among the states within 0.1 eV of the edge, that vertical distance falls to zero.", "HSE06 puts the conduction bottom at zone-boundary point k = (0.5, 0, −0.5), so the electrons' masses may differ from these.", "The remaining notes are on the crystal's structure and ground state.", "Its volume ends 9% smaller than in the measured structure from which it began. The calculation leaves out thermal and zero-point expansion."], "on_the_method": {"known_error": "We have no test on crystals of molecules or on bands as narrow as its electrons' and holes', whose masses depend strongly on the functional, and whose real carriers often hop as small polarons."}}, "run_times": {"this_property": ["r²SCAN+rVV10 single point with band energies, 6 runs (52 atoms, 20 k-points): from 5 s (bands at 5 k-points) to 38 s (bands at 320 k-points) on 16 vCPUs, summing to 2.1 min.", "BoltzTraP2, band interpolation and Boltzmann transport (52 atoms, 8 bands, 212 irreducible k-points): 3 s on 4 vCPUs (AMD EPYC).", "Together these used 33 vCPU-minutes."]}}